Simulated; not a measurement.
{"film": "amorphous In–Mg oxide (In:Mg = 5:1)", "defect": "an oxygen vacancy", "series": "Oxygen vacancies in amorphous In–Mg oxide (In:Mg = 5:1), from site to site", "method": "Plane-wave PAW DFT in our DFT code, at the one k-point (¼, ¼, ¼) and at the film's own fixed lattice. r²SCAN found the structures, with the middle of a smooth cutoff at 330 eV in the searches and then at 540 eV. HSE06, DD-PBE0 and HISS are single points at those structures, at 510 eV. DD-PBE0 has 1/ε∞ = 0.254 of exact exchange, by the film's calculated ε∞, and HISS is a double range-separated hybrid. An even number of electrons was relaxed without spin, and then tested for a lower magnetic state in r²SCAN, but in the hybrids only at saddles with a narrow gap. \"HSE06, relaxed\" is no single point, but has each structure converged again in HSE06. At each charge DFT relaxed starting structures about the site, and for a full shell that stayed there a learned potential proposed more. The lowest form at the site was taken, which needn't be the lowest in the cell. Where hops were searched, it then settled, step by step, into any lower minimum that it reaches with its electrons kept, either over less than 0.2 eV or, if that minimum is no hop away, by a way no higher than its lowest hop. Values are for the settled form unless they say otherwise. A vacancy lies at that O site of the perfect film which is left over when all O are matched to those by the least movement, so it can move while trapped electrons stay on some of the same metals. An ionised one often settles at another site, and its main level then includes that move. Annealing, which wasn't done, would let an ionised one find lower sites and the glass close up further about it, and so raise its levels. Where no other start held two electrons, some moved metals or an O by 1 to 3 Å to make room for them, and how fast such a form arises is unknown. A formation energy has the Fermi level at the conduction edge, counts O from ½O₂ and H from ½H₂ at rest, and has Kumagai and Oba's correction for a charge's images. A level (q/q′) is the Fermi level at which those charges tie. Levels are counted from the same method's conduction edge in the perfect cell, with its atoms at rest, so a negative one is in the gap and a positive one in the band. That edge is at Γ, from a 2×2×2 mesh. Electrons that spread over more than a quarter of the atoms are the band's, and give no value. Atoms' shares and charges, lengths and harmonic wavenumbers are r²SCAN's. A free energy adds the ideal gas and three modes for each atom that comes or goes, and no other change in the film's vibrations or edges. To see whether the glass itself had relaxed, each full shell's form was undone, with any missing O put back in the best of up to 25 holes. A form one hop away wasn't, and may include such a gain. It's the end of one of the lowest few hops, and others may end lower. A metal counts as bonded to O and to H within 2.65 and 2.45 Å for In and 2.65 and 2.45 Å for Mg. A bond to O is broken or made if it passes that by 0.15 Å on both sides. Coordinates are in Å from the O, the vacant site, the H or the middle of two H.", "film's_making": "The film is modelled by 6 cubic and periodic cells of 145 atoms, with no surface and no hydrogen of their own. They're fully oxidised (In at +3, Mg at +2), so no cation dopes them, and they have no carriers. A learned potential cooled each from a melt, at 30 K/ps from 1,900 to 700 K, at no pressure. Its cations began mixed at random, and cells so small can't show whether they would separate. 2 more of this film's cells were dropped for beginning to crystallise. r²SCAN relaxed the cells to zero pressure, though a cube keeps a shear stress, mostly of 1 to 2 GPa, and aged them: it put a vacancy (neutral, and +2) or a proton at each O, or a hydride beside each metal atom, relaxed, undid that and relaxed again, and kept forms that were over 0.04 eV lower with no O–O or metal–metal bond. A wider search can still find lower ones. A sputtered or ALD film isn't made so, and its structure may differ.", "known_errors": "A random sample of defects was repeated, across some tens of amorphous oxides of In or Sn with various other cations. At the same structures, 34 r²SCAN levels differed in VASP by 0.03 eV, and 70 formation energies by 0.05 (root mean squares; 2 and 4% of the gap). From each method's conduction edge, 136 levels lay on average 0.53 eV higher in r²SCAN than in the RPA with G₀W₀'s edge, and 0.38 higher in HSE06 (20 and 14% of G₀W₀'s gap). DD-PBE0's and HISS's differed from the RPA's by 2 and 4% of it (root mean squares), though their gaps are 19 and 23% wider. None of those was a one-electron level, or that of a hydroxyl's own search. The following tests are of the same methods in amorphous In–Ga–Zn oxides, and not in this film. At 34 sites r²SCAN's search was repeated with twice the effort and another seed. Of their 60 forms, 49 kept their energy within 0.05 eV. Seven came out lower, by up to 0.4 eV (about 30% of r²SCAN's gap), and four higher, by up to 0.75. Forms in five compositions were relaxed again in cells eight times as large, in r²SCAN at the lower cutoff and with no new search. Some bare vacancies then gave their electrons to the band, and fell by 0.4 to 1.5 eV (30% of r²SCAN's gap or more), so the small cell can hold forms that a film wouldn't. They were all three neutral ones whose filled level lay within 0.3 eV of the conduction edge, three of 13 from there to 0.7, and seven of nine at +1 within 0.6, but none of 13 deeper forms. With electrons kept at the defect, 39 levels moved by 0.05 eV (root mean square; 4% of that gap), and 81 formation energies by 0.06, but 20 others, in which more than five atoms move over 0.5 Å, by 0.18 (15%). Where the ionised vacancy barely stays at its site, how far it settles depends on the search. ", "lab_check": "Nothing that this method gives for defects in this film has been checked against measurements. Against six measured amorphous oxides with Sn or Mg, HSE06's gaps were on average 31% too narrow, and HISS's and DD-PBE0's 12 and 15% off (root mean squares). What follows is of the same method in oxides of In, Ga and Zn alone. We found no measured thermodynamic level or formation energy of this defect in an amorphous film, so those and their trends with composition are unchecked. In crystalline ZnO, each method makes the vacancy deep, with no stable +1 charge, as is observed. Its filled level's depth there was 32% (1.0 eV) less than its absorption peak's energy in HSE06, which misses our bar of 0.8 eV, and 9 to 11% less in DD-PBE0 and HISS. With no bar set, 53 neutral vacancies' filled levels in amorphous InGaZnO₄ were compared with the mean optical depths of states in two sorts of transistor, which were put down to vacancies only by comparison with DFT. On average HSE06's were 17 and 31% too shallow, DD-PBE0's 36 and 13% too deep, and HISS's within 15%. HSE06's gap of amorphous InGaZnO₄ is 21% under measured ones, and DD-PBE0's and HISS's are 8 to 9% over.", "cell": {"atoms": "In50 Mg10 O85", "side_Å": 12.35, "film's_density_g/cm³": 6.47}, "site": "cell 6, site 115 (In3Mg), an O that was chosen at random, apart from its cell's others", "that_O_in_the_perfect_film": {"its_metals_(and_how_many_O_each_has)": "Mg at 2.02 Å (5 O), In at 2.05 Å (5 O), In at 2.12 Å (5 O), In at 2.17 Å (6 O)", "Bader_charge_e": -1.37, "electron's_potential_energy_over_the_mean_at_O_eV": -0.15, "atoms_within_3.5_Å_xyz": "O 0.00 0.00 0.00; Mg -1.94 -0.56 -0.11; In 1.26 -1.14 1.15; In -0.26 2.10 0.08; In 0.78 -0.35 -2.00; O -1.56 -0.46 -2.08; O -2.26 0.70 1.40; O 2.31 -1.31 -0.75; O 0.95 1.84 -1.90; O -0.10 2.05 2.32; O 0.04 -1.20 2.99; O 2.30 0.24 2.31; O -1.96 2.43 -0.99; O -2.30 -2.02 1.18; O 0.10 -2.47 -2.29; O 0.61 -3.16 1.06"}, "cell's_gap_eV": {"r²SCAN": 1.17, "HSE06": 2.11, "DD-PBE0": 2.83, "HISS": 3.01, "HSE06, relaxed": 2.18}, "calculated_static_permittivity_in_the_correction": 14.6, "charges": [{"charge": "+2", "starting_structures": "29, of which 5 went to another place or bonding", "film's_change": {"furthest_move": "Mg by 0.97 Å", "move_over_0.5_Å": "2 Mg and 2 O", "bonds_broken": "3 Mg–O", "bonds_made": "1 In–O and 2 Mg–O"}, "atoms_within_3.5_Å_xyz": "O -1.82 0.77 1.07; O 0.81 1.58 -1.43; In 0.85 -0.40 -2.07; In -0.41 2.26 0.22; In 1.46 -1.26 1.32; O -1.45 -0.41 -1.79; Mg -2.26 -0.77 -0.01; O 2.20 -1.14 -0.63; O -0.02 2.07 2.36; O 0.05 -1.19 2.93; O -1.99 -2.26 1.13; O 2.40 0.31 2.23; O 0.12 -2.47 -2.29; O 0.74 -3.21 1.07; In -1.55 0.24 3.11; O -2.05 2.64 -0.98", "formation_energy_eV": {"r²SCAN": 3.1, "HSE06": 3.24, "DD-PBE0": 3.89, "HISS": 4.44, "HSE06, relaxed": 3.29}, "of_which_the_images'_correction_in_r²SCAN_eV": 0.37, "a_lower_form_one_hop_away": {"hop": "the vacancy moves", "barrier_in_r²SCAN_eV": 0.31, "formation_energy_eV": {"r²SCAN": 1.52, "HSE06": 1.54, "DD-PBE0": 2.18, "HISS": 2.52, "HSE06, relaxed": 1.62}}}, {"charge": "+1", "starting_structures": "5, of which 1 gave electrons to the conduction band", "trapped_electrons": {"of_the_highest_filled_level": "In with 4 O has 22% (and gains 0.37 e)"}, "film's_change": {"furthest_move": "Mg by 0.98 Å", "move_over_0.5_Å": "2 Mg and 2 O", "bonds_broken": "3 Mg–O", "bonds_made": "1 In–O and 2 Mg–O"}, "trapped_electrons'_Kohn–Sham_level_eV": {"r²SCAN": -0.11, "HSE06": -0.42, "DD-PBE0": -1.06, "HISS": -0.8, "HSE06, relaxed": -0.59}, "formation_energy_eV": {"r²SCAN": 3.38, "HSE06": 3.42, "DD-PBE0": 3.77, "HISS": 4.38, "HSE06, relaxed": 3.46}, "of_which_the_images'_correction_in_r²SCAN_eV": 0.1}, {"charge": "0", "starting_structures": "35, of which 3 gave electrons to the conduction band", "trapped_electrons": {"of_the_highest_filled_level": "In with 4 O has 22% (and gains 0.71 e), In with 5 O has 10% (and gains 0.27 e)", "closest_of_those_metals": "In–In at 3.12 Å, against 3.73 in the perfect film"}, "film's_change": {"furthest_move": "Mg by 0.94 Å", "move_over_0.5_Å": "1 Mg", "bonds_broken": "2 Mg–O", "bonds_made": "1 In–O and 1 Mg–O"}, "atoms_within_3.5_Å_xyz": "In 0.96 -0.86 0.99; In -0.28 1.88 0.15; In 0.92 -0.39 -2.05; Mg -2.26 -0.75 0.00; O -1.47 -0.43 -1.82; O -1.96 0.77 1.17; O 0.92 1.75 -1.88; O 2.38 -1.30 -0.76; O -0.08 2.00 2.46; O 0.00 -1.19 2.97; O -2.03 -2.22 1.19; O 2.32 0.20 2.28; O 0.74 -3.05 1.01; O -1.92 2.51 -0.97; O 0.15 -2.46 -2.30", "trapped_electrons'_Kohn–Sham_level_eV": {"r²SCAN": -0.35, "HSE06": -0.78, "DD-PBE0": -1.44, "HISS": -1.22, "HSE06, relaxed": -0.91}, "formation_energy_eV": {"r²SCAN": 3.5, "HSE06": 3.37, "DD-PBE0": 3.4, "HISS": 4.0, "HSE06, relaxed": 3.37}}], "level_(+2/0)_from_the_conduction_edge_eV": {"r²SCAN": 0.2, "HSE06": 0.06, "DD-PBE0": -0.25, "HISS": -0.22, "HSE06, relaxed": 0.04}, "that_level_with_the_lower_forms_one_hop_away_eV": {"r²SCAN": 0.99, "HSE06": 0.91, "DD-PBE0": 0.61, "HISS": 0.74, "HSE06, relaxed": 0.88}, "stable_charge_at_the_conduction_edge,_before_any_hop": {"r²SCAN": "+2", "HSE06": "+2", "DD-PBE0": "0", "HISS": "0", "HSE06, relaxed": "+2"}, "those_methods_agree_on_it": false, "levels_with_every_charge_at_the_chosen_site_eV": {"(+2/+1)": {"r²SCAN": 0.28, "HSE06": 0.18, "DD-PBE0": -0.12, "HISS": -0.06, "HSE06, relaxed": 0.16}, "(+1/0)": {"r²SCAN": 0.13, "HSE06": -0.05, "DD-PBE0": -0.37, "HISS": -0.38, "HSE06, relaxed": -0.09}}, "correlation_energy_U_there,_the_second_electron's_level_less_the_first's_eV": {"r²SCAN": -0.15, "HSE06": -0.23, "DD-PBE0": -0.25, "HISS": -0.31, "HSE06, relaxed": -0.25}, "notes": ["At charge +1, in r²SCAN, HSE06 and relaxed HSE06, the highest filled level lies over the conduction edge or within 0.6 eV of it, so in a larger cell the band may take its electrons.", "In DD-PBE0 and HISS, the other charge is the stable one after that hop."], "note_on_the_runs": "A run of rough relaxations has up to four, with the time of all and the steps of the longest.", "run_times": ["rough r²SCAN relaxations of a search, in our DFT code, 37 runs (144 to 145 atoms): 62 to 1,444 s each on 4 vCPUs (AMD EPYC, Intel Xeon).", "relaxations with a learned potential, and not DFT, 2 runs (144 atoms): 3 to 5 s each on one shared H100.", "r²SCAN relaxation and single point, in our DFT code, 4 runs (144 to 145 atoms): 177 to 436 s each on 8 vCPUs (AMD EPYC, Intel Xeon).", "single points in HSE06, DD-PBE0, HISS, with the search for lower states, in our DFT code, 4 runs (144 to 145 atoms): 35 to 84 s each on one H100.", "HSE06 relaxation and single point, in our DFT code, 4 runs (144 to 145 atoms): 19 to 40 s each on one H100.", "the molecule O₂ in each method, in our DFT code (2 atoms): 59 s on one H200.", "r²SCAN force constants by finite differences, in our DFT code (145 atoms): 139 s on 8 vCPUs (AMD EPYC).", "single points in r²SCAN, HSE06, DD-PBE0, HISS, with the search for lower states, in our DFT code (145 atoms): 100 s on one H100.", "single points in HSE06, with the search for lower states, in our DFT code (145 atoms): 41 s on one H100."]}